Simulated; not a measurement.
{"formula": "PbUF7", "space_group": "P-1", "property": "Bader charges", "method": {"name": "r²SCAN+rVV10, with Bader's analysis of the density", "program": "our DFT code", "known_error": "In our tests on over 100 crystals, our DFT code's and VASP's mean charges of an element differed by 0.01 e in the median, and by about 0.3 e at most, in perchlorates, where our DFT code's match a calculation with all the electrons."}, "notes": ["Sites are numbered by element in the order of the structure's list, and are given only where an element's atoms differ by 0.05 e or more.", "A Bader charge is not an oxidation state: in a salt it's usually smaller, and in an alloy it also counts how the atoms share the space.", "Our own script averages the atoms' charges, and gives any maximum of the density on a bond between two like atoms of a non-metal or metalloid to those atoms.", "The values leave out spin–orbit coupling.", "The remaining notes are on the crystal's structure and ground state.", "A partly filled 5f shell has several states in r²SCAN, and a calculation can end in one that is up to 0.1 eV per atom above the lowest, with another gap and another ranking of the magnetic orders. In our tests against measurement, r²SCAN bound uranium's fluorides and chlorides too strongly, by 0.06 to 0.24 eV per atom, and most at its highest valences.", "The ground state's moments on uranium are the spins alone, without the orbital moments that spin–orbit coupling brings. The real moments on uranium, and their order, may be quite different, or they may vanish.", "r²SCAN puts the filled 5f levels of uranium too high and the empty ones too low, so the real gap may be much wider than r²SCAN's, as it was by 1.5 to 2 eV in our tests of three dioxides.", "With spin–orbit coupling a gap in r²SCAN+rVV10 is usually too narrow, so it needn't be nearer the real one than the gap without.", "r²SCAN+rVV10 can choose the wrong magnetic order, or give one to a crystal that really has none."], "caution": "The crystal's structure or ground state is in some doubt; see the notes after the results.", "values": {"mean_charges_e": {"Pb": 1.66, "U": 3.14, "F": -0.69}, "charges_of_unlike_sites_e": {"F1": -0.67, "F2": -0.68, "F3": -0.67, "F4": -0.76, "F5": -0.68, "F6": -0.68, "F7": -0.66}, "mean_basin_volumes_Å3": {"Pb": 21.2, "U": 14.9, "F": 13.4}}, "structure": {"cell": {"a": 4.712, "b": 7.541, "c": 7.859, "alpha": 106.63, "beta": 102.88, "gamma": 89.78}, "sites": [["Pb", "2i", 0.1641, 0.3563, 0.3024], ["U", "2i", 0.3576, 0.1813, 0.7814], ["F", "2i", 0.017, 0.0588, 0.8438], ["F", "2i", 0.1015, 0.1848, 0.5261], ["F", "2i", 0.218, 0.4368, 0.9053], ["F", "2i", 0.2819, 0.55, 0.5932], ["F", "2i", 0.3149, 0.6782, 0.2801], ["F", "2i", 0.4078, 0.8056, 0.9571], ["F", "2i", 0.4804, 0.9211, 0.6575]], "relaxed_in": "r²SCAN+rVV10", "starting_structure": "a guess, made by putting other elements into another crystal's structure, and relaxing or resizing it with learned potentials"}, "ground_state": {"method": "r²SCAN+rVV10", "program": "our DFT code", "energy_above_hull_meV_per_atom": 0, "magnetic_order": "ferromagnetic", "kind_of_order_is_decided_in_this_method": false}, "notes_on_the_results": {"notes": ["The remaining notes are on the crystal's structure and ground state.", "The magnetic order is undecided, since the lowest states are too close to rank with confidence."]}, "run_times": {"this_property": ["Our DFT code, r²SCAN+rVV10 single point with Bader charges (18 atoms, 144 k-points, spin-polarised): 70 s on 16 vCPUs (Intel Xeon)."]}}